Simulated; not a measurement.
{"formula": "Al4Sb3As", "space_group": "P-43m", "property": "point defect", "of": {"defect": "Mg on Al's site"}, "method": {"name": "DD-RSH-CAM supercell at one k-point, with the atoms relaxed from where r²SCAN+rVV10 left them after a search in PBEsol, and corrected for its size, with r²SCAN+rVV10's changes of energy in a larger supercell of 96 atoms", "program": "VASP 6.6.1, with our DFT code for the band gap and the permittivities, and pydefect 0.10.1 for the correction", "known_error": "Four deep acceptors' levels were 0.4 to 1.2 eV deeper than measured; those tests had no larger supercell and no relaxation in the hybrid."}, "notes": ["Charges from +1 to −1 were calculated, in a supercell of 48 atoms whose images lie 10.5 Å apart. There, at one mean-value k-point, away from Γ, VASP relaxed nine defect structures with PBEsol, and then, with r²SCAN+rVV10, the best at each charge that the defect held. A relaxation stops, often at its first step in the second functional, once it is predicted to gain under 4 meV more in the first or 8 meV in the second, and that gain is counted. One that runs out of steps may have up to 50 meV left. The size correction (after Kumagai and Oba) uses a static permittivity of 11.3.", "Only the nearest neighbours are listed, so longer bonds may be left out.", "The remaining notes are on the crystal's structure and ground state.", "Without spin–orbit coupling, a narrow gap in r²SCAN+rVV10 of a compound of Sb, Te, Hg or Tl can be too wide as well as too narrow.", "With spin–orbit coupling a gap in r²SCAN+rVV10 is usually too narrow, so it needn't be nearer the real one than the gap without."], "caution": "Some of these results are doubtful; see the notes after them.", "structure": {"cell": {"a": 6.035}, "sites": [["Al", "4e", 0.2402, 0.2402, 0.2402], ["Sb", "3c", 0, 0.5, 0.5], ["As", "1a", 0, 0, 0]], "relaxed_in": "r²SCAN+rVV10", "starting_structure": "an ordered model of a disordered alloy, made by putting other elements into a structure from the Materials Project or the Crystallography Open Database and relaxing it with the learned potential PET-OMat"}, "values": {"host_band_gap_eV": 1.51, "stable_charges": [0, -1], "transition_levels": [{"charges": "0/-1", "above_valence_band_eV": null, "below_conduction_band_eV": null}]}, "ground_state": {"method": "r²SCAN+rVV10", "program": "our DFT code", "energy_above_hull_meV_per_atom": 25, "magnetic_order": "none"}, "notes_on_the_results": {"notes": ["VASP then relaxed the perfect cell and three of the defect's structures in DD-RSH-CAM, on the same lattice but without dispersion forces. The perfect cell's atoms moved by up to 0.02 Å, which gained 0.03 eV, and the defect's structures were given the same moves beforehand. The valence-band top is the perfect cell's highest level, moved by r²SCAN's step from its k-point to the true top. The gap of 1.51 eV is DD-RSH-CAM's by our DFT code on r²SCAN's structure, plus the 0.03 eV by which relaxing widened it at the cell's k-point. These values leave out spin–orbit coupling, which narrows the ground state's gap by 0.18 eV. DD-RSH-CAM's share of exact exchange falls from 100% at short range to 10% at long range, which is the inverse of the crystal's electronic permittivity, and is half way between at 0.4 Å.", "A carrier is widely spread in the hybrid. In so small a cell its exchange with itself and the size correction then make its level too deep, so that isn't settled. In our tests such acceptors came out 0.15 to 0.35 eV deeper than measured.", "With r²SCAN+rVV10, VASP also relaxed the states that are stable or nearly so in a larger supercell, of 96 atoms whose images lie 14.8 Å apart, and corrected them likewise. That changed their energies by −0.26 eV at 0 and +0.02 eV at −1. DD-RSH-CAM wasn't run in that cell, and its energies at those charges are given the same changes.", "As the Fermi level rises through the gap, the defect's charge goes from 0 to −1. (0/−1) isn't settled, and came out 0.35 eV above the valence-band top and 1.16 eV below the conduction-band bottom. No positive state was found to be stable in the gap.", "Counting from the valence-band top, the study from r²SCAN+rVV10's energies, in HSE06's gap of 1.4 eV, has (0/−1) at 0.12 eV. That puts (0/−1) 1.30 eV below HSE06's conduction-band bottom.", "At a charge of −1, it has 1 As at 2.60 Å and 3 Sb at 2.74 Å, where Al had 1 As at 2.53 Å and 3 Sb at 2.64 Å. At a charge of 0, with one unpaired electron and 40% of the atoms' spin on one Sb, it has 1 As at 2.57 Å and 3 Sb at 2.75 to 2.87 Å, where Al had 1 As at 2.53 Å and 3 Sb at 2.64 Å.", "The defect's own relaxation in DD-RSH-CAM gained 0.02 eV at +1, 0.02 eV at 0 and 0.00 eV at −1. At a charge of 0 a carrier has a wide orbital, which in so small a cell gains up to 0.17 eV too much by exchange with itself, so it may be bound that much less.", "The following capture's numbers are only for information, and aren't settled, since its level isn't. At a charge of 0 the defect can capture an electron from the conduction-band bottom, which frees 1.16 eV. The atoms then move, by 1.9 amu^½ Å in mass-weighted distance, and give 0.15 eV to phonons, so the emission peaks at 1.00 eV. Of that relaxation, 0.02 eV is the correction for the cell's size, mostly for the ions' polarisation beyond it. The motion and its forces are only those within the cell. By the forces that set off that motion, the phonons' mean energy is 30 meV, and so the Huang–Rhys factor is 5.2. That makes the band 0.16 eV wide at half its height in the cold, and 0.22 eV at 300 K. The two states' parabolas cross 1.6 eV up, which is the classical barrier to capture without light. Any error in DD-RSH-CAM's gap passes into these energies."]}, "run_times": {"this_property": ["Our DFT code, r²SCAN DFPT permittivity and Born charges with their ground state (8 atoms, 5×5×5 k-mesh, 5×5×5 k-mesh for the density and further k-points of its own for the field's response): 13 s on 16 vCPUs (AMD EPYC).", "Our DFT code, RPA@r²SCAN dielectric matrix at one q-point with its ground state (8 atoms, 4 k-points, 917 empty bands, 150 eV screening cutoff): 12 s on 16 vCPUs (AMD EPYC).", "Our DFT code, DD-RSH-CAM single point (8 atoms, 5×5×5 k-mesh): 19 s on 16 vCPUs (AMD EPYC).", "Our DFT code, DD-RSH-CAM's screened stand-in single point with band energies (8 atoms, 5×5×5 k-mesh, bands at 1 k-point): 40 s on 16 vCPUs (AMD EPYC).", "Our DFT code, r²SCAN single point, 2 runs (8 atoms): 6 s (54 k-points) and 7 s (256 k-points) on 4 vCPUs (AMD EPYC).", "Our DFT code, r²SCAN single point with band energies, 3 runs (8 atoms): from 5 s (54 k-points, bands at 4 k-points) to 6 s (5×5×5 k-mesh, bands at 4 k-points) on 4 vCPUs (AMD EPYC), summing to 17 s.", "Our DFT code, HSE06 single point with band energies (8 atoms, 5×5×5 k-mesh, bands at 1 k-point): 32 s on 16 vCPUs (AMD EPYC).", "Our DFT code, r²SCAN DFPT Γ-point phonons, permittivity and Born charges with their ground state (8 atoms, 5×5×5 k-mesh, 5×5×5 k-mesh for the density and further k-points of its own for the field's response): 25 s on 16 vCPUs (AMD EPYC).", "pydefect, finite-size charge corrections, 14 runs: 2 to 3 s each on 4 vCPUs, summing to 29 s.", "Its runs, timed or not, include those on the perfect crystal, and the semilocal search for the defect's structures."]}}